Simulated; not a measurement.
{"series": "ZrO2 with n Y on cation sites and n V on cation sites, in a cell of 32 formula units, stress-free", "what_changes": "the number n", "about": "These values are gathered from the members' own records, and the series may have further members that aren't given here. A pair of members is compared in the methods that have both. The methods disagree on it if two put it in opposite orders, each by more than any stated margin, and it's otherwise too close to tell if one is within that margin. Signs are counted likewise. A percentage is null where the mean size is within the margin. Agreement between methods doesn't show that they're right.", "quantities": [{"quantity": "the monoclinic (P2₁/c) phase's energy over the polar phase's, in meV per formula unit", "methods_and_checks": ["DFT, from structures that the learned potential PET-MAD proposed. Each semilocal functional has its own relaxations, and any other method is a single point on those of r²SCAN+rVV10. The nearest checks against measurements follow, for r²SCAN+rVV10. The tetragonal phase's energy over the monoclinic's at 0 K, against the heats of that change in hot HfO2 and ZrO2: 28% too high on 2 values (mark 30%); the change is 98% off. This missed our marks. Whether the dopants with which one lab found a high remanent polarisation (Y, La, Sr, Ba, Nd, Sm and Er) favour polar over monoclinic HfO2, at 6.25%, more than those with a low one (Al, Ga, In, Mg, Co and Ni): 42 of 42 pairs go the right way. This met our marks. The order within either group wasn't tested. Which way HfO2's phases move with more Y, Sr, Ba, Mg or Ce, against experiment: 5 of 6 go the right way. This met our marks. The wrong one is Mg's."], "members": [{"member": "n = 0 (Zr32O64)", "r²SCAN+rVV10": -34.2, "r²SCAN": -50.4, "PBEsol": -52.7, "LDA": -39.5, "HSE06": -62.7, "RPA@r²SCAN": -39.3}, {"member": "n = 1 (Zr30YVO64)", "r²SCAN+rVV10": -25.9, "r²SCAN": -41.0, "PBEsol": -44.8, "LDA": -34.1, "HSE06": -52.3}, {"member": "n = 2 (Zr28Y2V2O64)", "r²SCAN+rVV10": -22.4, "r²SCAN": -35.6, "PBEsol": -40.2, "LDA": -29.1, "HSE06": -47.3}, {"member": "n = 3 (Zr26Y3V3O64)", "note": "Its own record lists a doubt. The cell that is listed as the polar phase is strongly distorted, and lies 28% of the way to the tetragonal phase.", "r²SCAN": -16.5, "PBEsol": -22.4, "LDA": -11.5, "HSE06": -27.1}]}, {"quantity": "the tetragonal (P4₂/nmc) phase's energy over the polar phase's, in meV per formula unit", "methods_and_checks": ["DFT, from structures that the learned potential PET-MAD proposed. Each semilocal functional has its own relaxations, and any other method is a single point on those of r²SCAN+rVV10. The nearest checks against measurements follow, for r²SCAN+rVV10. The tetragonal phase's energy over the monoclinic's at 0 K, against the heats of that change in hot HfO2 and ZrO2: 28% too high on 2 values (mark 30%); the change is 98% off. This missed our marks. Whether the dopants with which one lab found a high remanent polarisation (Y, La, Sr, Ba, Nd, Sm and Er) favour polar over monoclinic HfO2, at 6.25%, more than those with a low one (Al, Ga, In, Mg, Co and Ni): 42 of 42 pairs go the right way. This met our marks. The order within either group wasn't tested. Which way HfO2's phases move with more Y, Sr, Ba, Mg or Ce, against experiment: 5 of 6 go the right way. This met our marks. The wrong one is Mg's."], "members": [{"member": "n = 0 (Zr32O64)", "r²SCAN+rVV10": 26.8, "r²SCAN": 30.4, "PBEsol": 26.0, "LDA": 10.1, "HSE06": 31.7, "RPA@r²SCAN": 24.3}, {"member": "n = 1 (Zr30YVO64)", "r²SCAN+rVV10": -6.4, "r²SCAN": -1.4, "PBEsol": -4.3, "LDA": -22.1, "HSE06": -1.8}, {"member": "n = 2 (Zr28Y2V2O64)", "r²SCAN+rVV10": -37.9, "r²SCAN": -32.4, "PBEsol": -32.7, "LDA": -46.6, "HSE06": -33.5}, {"member": "n = 3 (Zr26Y3V3O64)", "note": "Its own record lists a doubt. The cell that is listed as the polar phase is strongly distorted, and lies 28% of the way to the tetragonal phase.", "r²SCAN": -39.9, "PBEsol": -39.2, "LDA": -50.5, "HSE06": -39.3}]}, {"quantity": "the polar phase's gap, in eV", "methods_and_checks": ["DFT, from structures that the learned potential PET-MAD proposed. Each semilocal functional has its own relaxations, and any other method is a single point on those of r²SCAN+rVV10. The gap counts a defect's level. The nearest checks against measurements follow. The HSE06 gap, against a film of Hf0.5Zr0.5O2: 6% too high on 1 value (mark 10%). This met our marks."], "members": [{"member": "n = 0 (Zr32O64)", "r²SCAN+rVV10": 4.4, "r²SCAN": 4.4, "PBEsol": 3.87, "LDA": 3.9, "HSE06": 5.52, "G₀W₀@r²SCAN": 5.76}, {"member": "n = 1 (Zr30YVO64)", "r²SCAN+rVV10": 2.05, "r²SCAN": 2.13, "PBEsol": 1.76, "LDA": 1.69, "HSE06": 3.21}, {"member": "n = 2 (Zr28Y2V2O64)", "r²SCAN+rVV10": 2.22, "r²SCAN": 2.32, "PBEsol": 1.81, "LDA": 1.76, "HSE06": 3.4}, {"member": "n = 3 (Zr26Y3V3O64)", "note": "Its own record lists a doubt. The cell that is listed as the polar phase is strongly distorted, and lies 28% of the way to the tetragonal phase.", "r²SCAN+rVV10": 2.37, "r²SCAN": 2.44, "PBEsol": 2.03, "LDA": 1.85, "HSE06": 3.53}], "agreement": {"margin": 0.03, "all methods": {"on_each_member's_sign": {"agree": 4, "disagree": 0}, "on_each_pair's_order": {"agree": 6, "disagree": 0}}, "r²SCAN against r²SCAN+rVV10": {"on_each_member's_sign": {"agree": 4, "disagree": 0}, "on_each_pair's_order": {"agree": 6, "disagree": 0}, "mean_difference": 0.0625, "mean_absolute_difference_as_percent_of_the_mean_size": 2.3, "mean_absolute_difference_in_changes_between_members_as_percent_of_their_mean_size": 4.3}, "PBEsol against r²SCAN+rVV10": {"on_each_member's_sign": {"agree": 4, "disagree": 0}, "on_each_pair's_order": {"agree": 6, "disagree": 0}, "mean_difference": -0.393, "mean_absolute_difference_as_percent_of_the_mean_size": 14.2, "mean_absolute_difference_in_changes_between_members_as_percent_of_their_mean_size": 11.0}, "LDA against r²SCAN+rVV10": {"on_each_member's_sign": {"agree": 4, "disagree": 0}, "on_each_pair's_order": {"agree": 6, "disagree": 0}, "mean_difference": -0.46, "mean_absolute_difference_as_percent_of_the_mean_size": 16.7, "mean_absolute_difference_in_changes_between_members_as_percent_of_their_mean_size": 7.2}, "HSE06 against r²SCAN+rVV10": {"on_each_member's_sign": {"agree": 4, "disagree": 0}, "on_each_pair's_order": {"agree": 6, "disagree": 0}, "mean_difference": 1.15, "mean_absolute_difference_as_percent_of_the_mean_size": 41.8, "mean_absolute_difference_in_changes_between_members_as_percent_of_their_mean_size": 2.5}}}, {"quantity": "the barrier to uniform reversal by the tetragonal structure, in meV per formula unit", "methods_and_checks": ["DFT, from structures that the learned potential PET-MAD proposed. Each semilocal functional has its own relaxations, and any other method is a single point on those of r²SCAN+rVV10. A barrier is its top over the starting state, so it leaves out the larger climb from any lower structure on the way. Barriers have no measured values. The nearest checks against measurements follow, for r²SCAN+rVV10. The steepest slope of a uniform reversal's energy against its polarisation, on the route where it's least, against the coercive fields along c of (111) HfO2 films with Ce, Y or Zr: 7.7 times as large on 5 values (mark 50%). This missed our marks. Films switch by nuclei and moving walls."], "members": [{"member": "n = 0 (Zr32O64)", "r²SCAN+rVV10": 42.2, "r²SCAN": 40.8, "PBEsol": 41.5, "LDA": 39.0, "HSE06": 41.1, "RPA@r²SCAN": 45.6}, {"member": "n = 1 (Zr30YVO64)", "note": "Its own record lists a doubt. In LDA the band by the tetragonal structure settled on another way than in r²SCAN+rVV10, so its top (27.6 meV per formula unit) isn't counted as this route's barrier.", "r²SCAN+rVV10": 22.6, "r²SCAN": 21.4, "PBEsol": 23.8, "HSE06": 21.0}, {"member": "n = 2 (Zr28Y2V2O64)", "note": "Its own record lists a doubt. In r²SCAN+rVV10 the band by the tetragonal structure passes through a structure 34 meV per formula unit below both polar states. The barrier that is given counts from the start, and the climb out of that structure is larger. The free path reaches the same state as the route by the tetragonal structure over a lower top whose rows are also in step, so that band's barrier may be only an upper bound. The rest of the free path needn't be uniform, though.", "PBEsol": 8.4, "LDA": 8.9}, {"member": "n = 3 (Zr26Y3V3O64)", "note": "Its own record lists a doubt. The cell that is listed as the polar phase is strongly distorted, and lies 28% of the way to the tetragonal phase.", "r²SCAN": 21.0, "PBEsol": 20.2, "LDA": 18.8, "HSE06": 22.3}]}, {"quantity": "the barrier to uniform reversal across the cation planes, in meV per formula unit", "methods_and_checks": ["DFT, from structures that the learned potential PET-MAD proposed. Each semilocal functional has its own relaxations, and any other method is a single point on those of r²SCAN+rVV10. A barrier is its top over the starting state, so it leaves out the larger climb from any lower structure on the way. Barriers have no measured values. The nearest checks against measurements follow, for r²SCAN+rVV10. The steepest slope of a uniform reversal's energy against its polarisation, on the route where it's least, against the coercive fields along c of (111) HfO2 films with Ce, Y or Zr: 7.7 times as large on 5 values (mark 50%). This missed our marks. Films switch by nuclei and moving walls."], "members": [{"member": "n = 0 (Zr32O64)", "r²SCAN+rVV10": 129.1, "r²SCAN": 142.4, "PBEsol": 134.8, "LDA": 130.7, "HSE06": 163.8, "RPA@r²SCAN": 144.0}, {"member": "n = 1 (Zr30YVO64)", "r²SCAN+rVV10": 124.5, "r²SCAN": 140.1, "PBEsol": 127.7, "LDA": 120.4, "HSE06": 161.9}, {"member": "n = 2 (Zr28Y2V2O64)", "r²SCAN+rVV10": 109.1, "r²SCAN": 127.6, "PBEsol": 110.8, "LDA": 102.2, "HSE06": 150.6}, {"member": "n = 3 (Zr26Y3V3O64)", "note": "Its own record lists a doubt. The cell that is listed as the polar phase is strongly distorted, and lies 28% of the way to the tetragonal phase.", "r²SCAN": 117.4, "PBEsol": 98.6, "LDA": 87.7, "HSE06": 140.5}]}, {"quantity": "the barrier on the lowest free path found, in meV per formula unit", "methods_and_checks": ["DFT, from structures that the learned potential PET-MAD proposed. Each semilocal functional has its own relaxations, and any other method is a single point on those of r²SCAN+rVV10. A barrier is its top over the starting state, so it leaves out the larger climb from any lower structure on the way. On a free path the rows of atoms needn't reverse in step, so its barrier depends on the cell's size. The main method is r²SCAN+rVV10. The other methods have only the saddle that is highest in the main one. Barriers have no measured values. The nearest checks against measurements follow, for r²SCAN+rVV10. The steepest slope of a uniform reversal's energy against its polarisation, on the route where it's least, against the coercive fields along c of (111) HfO2 films with Ce, Y or Zr: 7.7 times as large on 5 values (mark 50%). This missed our marks. Films switch by nuclei and moving walls."], "members": [{"member": "n = 0 (Zr32O64)", "note": "Its rows are in step at its top.", "r²SCAN+rVV10": 42.2, "r²SCAN": 40.8, "PBEsol": 41.6, "LDA": 38.3, "HSE06": 40.9}, {"member": "n = 1 (Zr30YVO64)", "r²SCAN+rVV10": 17.0, "r²SCAN": 16.7, "PBEsol": 17.4, "LDA": 15.3, "HSE06": 15.7}, {"member": "n = 2 (Zr28Y2V2O64)", "note": "Its rows are in step at its top. Its own record lists a doubt. In PET-MAD the free path passes through a structure 25 meV per formula unit below both polar states. The barrier that is given counts from the start, and the climb out of that structure is larger.", "r²SCAN+rVV10": 1.2, "r²SCAN": 0.9, "PBEsol": 3.8, "LDA": 3.6, "HSE06": 0.2}, {"member": "n = 3 (Zr26Y3V3O64)", "note": "Its own record lists a doubt. The cell that is listed as the polar phase is strongly distorted, and lies 28% of the way to the tetragonal phase. In PET-MAD the free path passes through a structure 41 meV per formula unit below both polar states. The barrier that is given counts from the start, and the climb out of that structure is larger.", "r²SCAN": 12.2, "PBEsol": 12.8, "LDA": 13.6, "HSE06": 11.8}]}, {"quantity": "the polarisation that reverses by the tetragonal structure, in μC/cm²", "methods_and_checks": ["DFT, from structures that the learned potential PET-MAD proposed. Each semilocal functional has its own relaxations, and any other method is a single point on those of r²SCAN+rVV10. The nearest checks against measurements follow, for r²SCAN+rVV10. The polarisation by the tetragonal route, against spontaneous ones inferred from Y-doped HfO2 films: 12% off on 3 values (mark 20%). This met our marks. That polarisation, against √3 times the remanent one of (111) HfO2 films with Ce, Y or Zr: 2.1 times as large on 5 values (mark 20%); the changes are 46% off; 2 of 2 go the right way. This missed our marks. A remanent value counts only the part of a film that is polar and switches."], "members": [{"member": "n = 0 (Zr32O64)", "r²SCAN+rVV10": 53.7, "r²SCAN": 51.7, "PBEsol": 54.5, "LDA": 56.4}, {"member": "n = 1 (Zr30YVO64)", "r²SCAN+rVV10": 48.2, "r²SCAN": 45.6, "PBEsol": 49.4, "LDA": 52.2}, {"member": "n = 2 (Zr28Y2V2O64)", "r²SCAN+rVV10": 40.1, "r²SCAN": 36.8, "PBEsol": 43.9, "LDA": 46.5}, {"member": "n = 3 (Zr26Y3V3O64)", "note": "Its own record lists a doubt. The cell that is listed as the polar phase is strongly distorted, and lies 28% of the way to the tetragonal phase.", "r²SCAN": 33.8, "PBEsol": 39.5, "LDA": 44.0}]}, {"quantity": "the polarisation that reverses across the cation planes, in μC/cm²", "methods_and_checks": ["DFT, from structures that the learned potential PET-MAD proposed. Each semilocal functional has its own relaxations, and any other method is a single point on those of r²SCAN+rVV10. The nearest checks against measurements follow, for r²SCAN+rVV10. The polarisation by the tetragonal route, against spontaneous ones inferred from Y-doped HfO2 films: 12% off on 3 values (mark 20%). This met our marks. That polarisation, against √3 times the remanent one of (111) HfO2 films with Ce, Y or Zr: 2.1 times as large on 5 values (mark 20%); the changes are 46% off; 2 of 2 go the right way. This missed our marks. A remanent value counts only the part of a film that is polar and switches."], "members": [{"member": "n = 0 (Zr32O64)", "r²SCAN+rVV10": 66.5, "r²SCAN": 67.8, "PBEsol": 66.2, "LDA": 66.1}, {"member": "n = 1 (Zr30YVO64)", "r²SCAN+rVV10": 71.2, "r²SCAN": 73.0, "PBEsol": 70.6, "LDA": 69.8}, {"member": "n = 2 (Zr28Y2V2O64)", "r²SCAN+rVV10": 79.7, "r²SCAN": 82.5, "PBEsol": 76.4, "LDA": 72.8}, {"member": "n = 3 (Zr26Y3V3O64)", "note": "Its own record lists a doubt. The cell that is listed as the polar phase is strongly distorted, and lies 28% of the way to the tetragonal phase.", "r²SCAN": 84.2, "PBEsol": 80.1, "LDA": 78.1}]}]}